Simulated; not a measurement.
{"material": "amorphous Ge₄₄Te₅₆", "family": "infrared chalcogenide glasses", "design": {"base": "Te", "second": "Ge", "second_percent": 44, "third": null, "third_percent": 0, "fourth": null, "fourth_percent": 0}, "nominal_atomic_percent": {"Ge": 44.0, "Te": 56.0}, "method": "One cell of this glass, which learned potentials quenched from the melt and DFT then relaxed. One cell's values scatter about the glass's. The melts were cooled under a load, which was chosen to bring six trial glasses near their measured densities. So fast a quench leaves more disorder than a real glass has, and the composition may really crystallise or unmix. The cells were relaxed in r²SCAN+rVV10 at one k-point, without spin, first by VASP and then more tightly by our DFT code, which moved this cell's atoms by up to 0.18 Å. The density, the neighbours, the spectrum and HSE06's levels are our DFT code's, of the cells as it left them. The moduli, the formation energy and any dielectric constant are VASP's, of the cells as VASP had left them. A cell counts as relaxed if no force is over 0.15 eV/Å. A learned potential proposes how the ions follow a strain or a field, and directions in which it slides are pinned. That can leave one cell's modulus a fifth too high. The moduli are Voigt's averages, an upper bound. Neighbours are counted within 0.4 Å of the sum of their covalent radii but not across four-membered rings, and their means are over the atoms. The mean bond length averages each kind of bond's median. The formation energy is from the elements' crystals and molecules, whose runs had their own cutoff and k-meshes, with no correction. The electrons' responses are plain r²SCAN's. The spectrum is our DFT code's, of independent electrons on a 2×2×2 mesh, with the empty bands raised by HSE06's shift. Tauc's line is fitted where α is 100,000 to 400,000 per cm. The index is at 1550 nm, from that spectrum alone. The index leaves out the defects' absorption, below the Tauc gap or under 0.25 eV in r²SCAN. A nearly gapless cell's index can be a fifth from the others'. In plain r²SCAN this cell's gap is 0.33 eV at Γ, but 0.12 eV on the spectrum's mesh, so a gap at Γ overstates its band gap.", "check_against_measurements": {"summary": "Against measurements on chalcogenide films and glasses, this method's mean error, and its root-mean-square error in a change, were: density 3% low and 4% (32 cases, and 1 with no value); Young's modulus 14% low and 20% (32 cases); index 7% high and 11% (18 cases); dielectric constant κ 4% high and 24% (8 cases, and 2 with no value); Tauc gap 22% low and 29% (27 cases). Over amorphous materials of all sorts, they were 1% high and 2% for 50 bond lengths, and 1% high and 13% for 53 coordination numbers. Between like materials the Tauc gap did no better than predicting no change. There were too few cases to judge dielectric constant κ. No formation energy or thermal conductivity was compared. The check didn't have our DFT code's relaxation, spectra and levels, so the errors with those are untested.", "properties": {"density": {"bar": "met", "least_change_taken_as_resolved": "10%"}, "Young's modulus": {"bar": "missed, with an error in a change of 20%, against a bar of 13% and 44% for predicting no change", "least_change_taken_as_resolved": "22%"}, "refractive index": {"bar": "missed, with an error in a change of 11%, against a bar of 3.5% and 22% for predicting no change", "least_change_taken_as_resolved": "13%"}, "mean bond length": {"bar": "missed, with an error in a change of 2.7% among films, against a bar of 2% and 22% for predicting no change", "least_change_taken_as_resolved": "4%"}, "mean coordination number": {"bar": "missed, with an error in a change of 13% (15% among films), against a bar of 10% and 69% for predicting no change", "least_change_taken_as_resolved": "17%"}}, "failed": {"Tauc gap, between like materials": "an error in a change of 29%, against a bar of 9% and 24% for predicting no change"}}, "atoms_in_the_cell": {"Ge": 44, "Te": 56}, "density_g_per_cm3": 5.519, "youngs_modulus_gpa": null, "mean_coordination": 3.0, "mean_bond_length_angstrom": 2.701, "formation_energy_ev_per_atom": 0.06, "refractive_index": null, "tauc_gap_ev": 0.351, "bulk_modulus_gpa": null, "shear_modulus_gpa": null, "hse06_gap_between_levels_at_gamma_ev": 0.513, "failures": ["It gave no response to a field. As VASP had left it, its gap in r²SCAN is under 0.25 eV on the spectrum's finer mesh, which is too narrow for a finite field, and its response is left out."], "structure_from_the_learned_potential": {"cubic_cell_side_angstrom": 14.564, "positions_angstrom": {"Ge": [[6.45, 12.708, 13.988], [9.376, 3.251, 1.829], [6.389, 0.777, 2.968], [8.151, 11.233, 10.781], [3.985, 11.367, 11.051], [1.225, 8.17, 10.672], [6.552, 14.554, 6.592], [0.074, 7.083, 3.303], [3.68, 12.85, 7.599], [11.819, 9.191, 1.535], [2.426, 1.653, 14.373], [10.049, 7.463, 1.232], [3.354, 5.47, 13.091], [13.803, 14.099, 3.9], [6.255, 2.879, 13.984], [13.711, 9.777, 7.903], [2.651, 10.538, 7.526], [13.19, 1.395, 11.405], [7.483, 6.102, 13.397], [14.486, 13.769, 7.731], [5.855, 7.943, 6.283], [1.138, 8.016, 1.253], [10.056, 0.387, 4.987], [14.289, 14.394, 0.254], [0.676, 9.936, 5.828], [6.193, 4.566, 10.361], [3.974, 3.053, 13.009], [8.559, 11.16, 0.257], [1.64, 4.772, 5.199], [10.696, 13.397, 12.945], [13.617, 8.267, 14.517], [12.514, 1.769, 7.459], [10.897, 7.168, 9.188], [13.112, 1.957, 0.627], [4.476, 9.5, 2.676], [5.503, 4.336, 5.317], [9.135, 5.388, 5.439], [0.186, 11.455, 12.322], [9.837, 13.898, 9.229], [7.694, 5.371, 8.409], [10.159, 11.979, 7.678], [7.939, 8.683, 7.416], [2.937, 1.755, 6.464], [2.893, 12.359, 0.256]], "Te": [[11.765, 4.361, 6.717], [11.526, 2.37, 13.168], [2.508, 10.162, 13.052], [13.871, 4.636, 4.027], [8.295, 13.98, 11.378], [5.875, 13.216, 8.909], [10.255, 4.427, 9.173], [13.431, 9.083, 12.061], [4.033, 9.142, 9.227], [3.353, 6.608, 0.913], [0.662, 11.41, 9.336], [9.127, 1.151, 7.545], [10.38, 6.489, 13.421], [8.141, 7.776, 9.869], [7.993, 3.644, 12.131], [12.788, 8.819, 3.933], [12.196, 13.607, 10.592], [10.522, 5.568, 3.034], [6.147, 10.384, 12.379], [12.957, 5.754, 14.311], [0.925, 12.602, 5.479], [5.138, 12.083, 1.753], [7.705, 8.621, 0.927], [5.574, 2.471, 7.302], [2.125, 7.313, 4.909], [1.282, 5.635, 11.594], [7.956, 11.14, 6.537], [11.371, 10.228, 9.142], [14.094, 2.857, 9.425], [8.119, 13.437, 3.84], [14.186, 7.308, 8.575], [8.273, 9.416, 3.673], [4.192, 13.957, 12.929], [4.43, 6.054, 7.349], [11.549, 1.674, 2.713], [14.515, 1.553, 5.582], [10.227, 7.711, 6.531], [11.618, 12.795, 5.724], [10.452, 11.429, 2.149], [4.333, 2.76, 10.464], [6.474, 4.924, 1.04], [13.223, 12.093, 0.016], [7.949, 2.761, 4.091], [2.256, 0.153, 8.781], [6.914, 6.834, 4.178], [3.415, 3.324, 3.899], [10.084, 10.674, 12.706], [1.791, 4.102, 7.688], [1.839, 10.237, 2.452], [1.455, 14.406, 2.181], [4.772, 10.166, 5.384], [5.269, 6.713, 11.752], [7.565, 0.871, 0.479], [0.909, 0.338, 12.475], [4.168, 13.827, 5.213], [0.642, 3.529, 0.69]]}}, "structure_relaxed_by_dft": {"cubic_cell_side_angstrom": 14.599, "positions_angstrom": {"Ge": [[6.578, 12.67, 13.935], [9.122, 3.456, 1.74], [6.245, 0.69, 2.589], [8.371, 11.335, 10.718], [4.017, 11.547, 11.372], [1.235, 8.077, 10.791], [6.31, 0.307, 7.22], [0.156, 7.155, 3.299], [3.666, 12.973, 7.682], [11.882, 9.167, 1.649], [2.491, 1.444, 14.42], [10.146, 7.382, 1.322], [3.28, 5.475, 13.113], [13.611, 14.151, 4.057], [6.304, 2.9, 13.928], [13.895, 9.916, 7.958], [2.651, 10.641, 7.563], [13.178, 1.121, 11.52], [7.526, 6.158, 13.443], [14.5, 13.9, 7.661], [5.946, 8.214, 6.287], [1.124, 8.108, 1.198], [9.851, 0.101, 4.624], [14.322, 14.25, 0.31], [0.714, 10.031, 5.799], [6.164, 4.713, 10.374], [3.967, 3.072, 13.089], [8.613, 11.089, 0.162], [1.861, 4.795, 4.968], [10.749, 13.292, 13.033], [13.603, 8.244, 14.559], [12.182, 1.818, 7.529], [10.826, 7.245, 9.174], [13.105, 1.765, 0.786], [4.401, 9.354, 2.794], [5.542, 4.123, 4.92], [8.927, 5.478, 5.553], [0.158, 11.41, 12.442], [10.35, 0.032, 9.296], [7.656, 5.602, 8.386], [10.397, 12.459, 7.851], [8.029, 8.994, 7.448], [2.824, 1.805, 6.457], [2.975, 12.171, 0.367]], "Te": [[11.709, 4.421, 6.835], [11.571, 2.169, 13.279], [2.602, 10.072, 13.159], [14.009, 4.741, 4.022], [8.538, 14.017, 11.35], [5.764, 13.297, 9.237], [10.1, 4.47, 9.203], [13.48, 8.999, 12.064], [4.323, 9.393, 9.214], [3.16, 6.47, 0.936], [0.828, 11.463, 9.456], [8.814, 0.924, 7.045], [10.496, 6.273, 13.572], [8.156, 7.938, 9.874], [8.003, 3.753, 12.078], [12.918, 8.869, 4.064], [12.45, 13.262, 10.895], [10.409, 5.478, 3.161], [6.323, 10.445, 12.323], [13.065, 5.673, 14.532], [0.996, 12.697, 5.432], [5.267, 11.899, 1.662], [7.794, 8.574, 0.962], [5.352, 2.752, 7.359], [2.305, 7.379, 4.802], [1.278, 5.482, 11.521], [8.223, 11.478, 6.651], [11.483, 10.325, 9.02], [13.783, 2.659, 9.536], [7.916, 13.309, 3.473], [14.389, 7.422, 8.569], [8.428, 9.367, 3.632], [4.127, 13.851, 12.988], [4.371, 6.882, 7.872], [11.361, 1.632, 2.828], [14.269, 1.512, 5.766], [10.167, 7.738, 6.493], [11.557, 12.72, 5.399], [10.364, 11.372, 2.146], [4.36, 2.81, 10.542], [6.557, 4.908, 1.016], [13.287, 11.936, 0.186], [7.66, 2.64, 3.949], [2.187, 0.291, 8.751], [6.81, 6.89, 4.21], [3.441, 3.125, 3.599], [10.182, 10.554, 12.697], [1.933, 4.208, 7.473], [1.868, 10.361, 2.427], [1.724, 14.21, 1.98], [4.841, 10.368, 5.3], [5.258, 6.767, 11.879], [7.681, 0.908, 0.31], [0.909, 0.255, 12.547], [4.689, 13.932, 5.421], [0.723, 3.226, 0.851]]}}, "structure_as_vasp_had_left_it": {"cubic_cell_side_angstrom": 14.603, "positions_angstrom": {"Ge": [[6.565, 12.702, 13.904], [9.099, 3.469, 1.748], [6.219, 0.693, 2.606], [8.395, 11.342, 10.718], [4.023, 11.507, 11.363], [1.192, 8.012, 10.713], [6.297, 0.316, 7.218], [0.164, 7.157, 3.289], [3.659, 12.956, 7.679], [11.896, 9.175, 1.635], [2.462, 1.475, 14.421], [10.146, 7.398, 1.314], [3.26, 5.475, 13.113], [13.571, 14.2, 4.035], [6.326, 2.901, 13.939], [13.862, 9.877, 7.929], [2.658, 10.617, 7.529], [13.176, 1.143, 11.543], [7.533, 6.168, 13.43], [14.489, 13.875, 7.65], [5.965, 8.227, 6.279], [1.139, 8.126, 1.189], [9.838, 0.111, 4.642], [14.361, 14.252, 0.343], [0.693, 10.019, 5.764], [6.158, 4.7, 10.37], [3.987, 3.075, 13.114], [8.619, 11.123, 0.156], [1.838, 4.802, 5.008], [10.765, 13.31, 13.039], [13.618, 8.237, 14.551], [12.192, 1.809, 7.561], [10.872, 7.28, 9.186], [13.12, 1.755, 0.815], [4.433, 9.381, 2.766], [5.524, 4.153, 4.953], [8.944, 5.479, 5.558], [0.234, 11.382, 12.444], [10.355, 0.053, 9.313], [7.685, 5.603, 8.393], [10.385, 12.484, 7.854], [8.042, 8.996, 7.461], [2.806, 1.803, 6.475], [2.96, 12.149, 0.355]], "Te": [[11.71, 4.404, 6.826], [11.562, 2.156, 13.324], [2.639, 9.988, 13.138], [14.001, 4.745, 4.025], [8.542, 14.028, 11.374], [5.772, 13.286, 9.226], [10.138, 4.492, 9.225], [13.498, 9.002, 12.053], [4.339, 9.388, 9.193], [3.162, 6.463, 0.945], [0.82, 11.396, 9.437], [8.805, 0.946, 7.06], [10.494, 6.295, 13.558], [8.146, 7.939, 9.887], [8.013, 3.748, 12.073], [12.916, 8.861, 4.065], [12.467, 13.284, 10.894], [10.419, 5.481, 3.152], [6.346, 10.441, 12.32], [13.062, 5.664, 14.531], [0.975, 12.688, 5.402], [5.275, 11.921, 1.642], [7.794, 8.601, 0.954], [5.335, 2.756, 7.387], [2.3, 7.382, 4.817], [1.24, 5.427, 11.536], [8.22, 11.479, 6.638], [11.476, 10.352, 9.031], [13.801, 2.677, 9.554], [7.908, 13.321, 3.484], [14.232, 7.35, 8.541], [8.456, 9.39, 3.628], [4.12, 13.845, 12.955], [4.395, 6.867, 7.849], [11.365, 1.615, 2.861], [14.276, 1.509, 5.782], [10.19, 7.747, 6.502], [11.554, 12.733, 5.405], [10.384, 11.388, 2.142], [4.358, 2.779, 10.563], [6.574, 4.918, 1.021], [13.359, 11.922, 0.205], [7.635, 2.659, 3.964], [2.171, 0.256, 8.767], [6.831, 6.908, 4.2], [3.424, 3.136, 3.634], [10.205, 10.56, 12.701], [1.904, 4.206, 7.514], [1.878, 10.381, 2.443], [1.799, 14.294, 1.982], [4.856, 10.386, 5.288], [5.242, 6.763, 11.87], [7.676, 0.894, 0.328], [0.91, 0.264, 12.554], [4.665, 13.948, 5.418], [0.712, 3.262, 0.86]]}}, "electronic_dielectric_constant": null, "notes_on_the_results": {"why_null": "Values of refractive_index that aren't known to be sound are left out. Values of youngs_modulus_gpa, bulk_modulus_gpa and shear_modulus_gpa that aren't known to be sound are left out."}, "run_times": ["melt and quench on a learned NEP in LAMMPS, and an anneal on PET-MAD-S 1.6, 6 runs (100 atoms): 686 to 1,038 s each on 4 vCPUs (Intel Xeon).", "r²SCAN+rVV10 relaxation in our DFT code, 6 runs (100 atoms): 76 to 229 s each on 8 vCPUs (AMD EPYC).", "r²SCAN optical spectrum and HSE06 levels in our DFT code, 6 runs (100 atoms): 137 to 371 s each on 16 vCPUs (AMD EPYC, Intel Xeon)."]}